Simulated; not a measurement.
{"material": "amorphous In₀.₈Hf₀.₂O₁.₆ on 4H-SiC", "family": "amorphous insulators on GaN and silicon carbide", "design": {"channel": "4H-SiC", "host": "In", "guest": "Hf", "share": 0.2, "nitrogen": 0}, "what": "one periodic stack of amorphous In₀.₈Hf₀.₂O₁.₆ and 4H-SiC(0001), with two interfaces", "formula": "Hf8In32C120H24O76Si120", "method": "Quenched from the melt with the learned potential PET-MAD, and partly relaxed in r²SCAN with the channel's inner planes held. The barriers use this stack's line-up, HSE06 edges for the channel, and dielectric-dependent PBE0 edges for the vibrating glass. The channel is two mirrored halves, whose backs are capped with hydrogen and face each other across a gap.", "check_against_measurements": {"summary": "Barriers for holes were compared with 18 photoemission values from three groups, mostly of simple oxides on GaN. A change of insulator within one group's values was 0.63 eV off, against 1.03 eV for predicting no change, but among the metal oxides alone it was hardly better than predicting no change. Barriers for electrons failed the same check (1.6 eV off, no better than no change), and oxynitrides, the interface's own dipole and the other properties are unchecked.", "properties": {"barrier for holes": {"bar": "missed, with an error in a change of 0.63 eV, where 0.5 was allowed and predicting no change gives 1.03", "least_change_taken_as_resolved": "0.65 eV"}}, "failed": {"barrier for electrons": "an error in a change of 1.63 eV, against a bar of 0.50 and 1.60 for predicting no change"}}, "known_limit": "Against 12 measured cases on GaN and SiC, ten of this method's conduction edges were within about 0.8 eV, as often high as low. MgO's was about 3 eV too low, and that of an oxide of Al and Ti 1.5 eV too high. So a change in the barrier for electrons between insulators was no better than predicting none.", "caveats": ["By our own rule, a cell is partly crystallised if its cations' strongest Bragg peak is over half a perfect crystal's. Glassy ones have 0.15 to 0.4 of it, and some lie between.", "The hybrid's gaps of these glasses can miss those of real films by about 2 eV either way. Silica's is 9.9 eV against a measured 8.9 (Afanas'ev and Stesmans, 2000), and MgO's barriers on GaN are 2.3 eV for holes and 0.1 for electrons, against a measured 1.2 and 2.8 (Supardan and colleagues, 2019)."], "quench_ps": 13.8, "partly_crystallised": false, "strongest_bragg_peak_of_the_cations": 0.378, "barriers_ev": {"electrons": -2.318, "holes": 2.369}, "r2scan_gap_at_one_k_point_ev": 0.638, "largest_force_left_ev_angstrom": 0.118, "structure_from_learned_potential": {"lattice_angstrom": [[9.228, 5.328, 0.0], [-9.228, 5.328, 0.0], [0.0, 0.0, 45.4]], "sites_fractional": [["Si", 0.0023, 0.5016, 0.6038], ["Si", 0.1644, 0.8345, 0.605], ["Si", 0.9969, 0.9994, 0.6052], ["Si", 0.1636, 0.3338, 0.605], ["Si", 0.334, 0.6654, 0.6032], ["Si", 0.3301, 0.1652, 0.6036], ["Si", 0.4979, 0.4967, 0.603], ["Si", 0.6631, 0.835, 0.6037], ["Si", 0.497, 0.9998, 0.6046], ["Si", 0.6645, 0.3315, 0.6031], ["Si", 0.8313, 0.6673, 0.6036], ["Si", 0.8304, 0.1642, 0.6066], ["C", 0.1674, 0.668, 0.5901], ["C", 0.331, 0.9999, 0.5901], ["C", 0.1635, 0.1666, 0.5908], ["C", 0.331, 0.4972, 0.5898], ["C", 0.4981, 0.8337, 0.5897], ["C", 0.498, 0.3308, 0.5893], ["C", 0.6641, 0.6674, 0.59], ["C", 0.8313, 0.9995, 0.5906], ["C", 0.6659, 0.1657, 0.5906], ["C", 0.8333, 0.5001, 0.5903], ["C", 0.9978, 0.834, 0.5903], ["C", 0.9973, 0.332, 0.5908], ["Si", 0.1668, 0.6671, 0.5485], ["Si", 0.3329, 0.9999, 0.5486], ["Si", 0.1658, 0.1666, 0.5488], ["Si", 0.3325, 0.4991, 0.5483], ["Si", 0.4997, 0.8336, 0.5483], ["Si", 0.4994, 0.3325, 0.548], ["Si", 0.6663, 0.6672, 0.5484], ["Si", 0.833, 0.0001, 0.5488], ["Si", 0.6668, 0.1663, 0.5488], ["Si", 0.8336, 0.5, 0.5484], ["Si", 0.9997, 0.8338, 0.5487], ["Si", 0.9992, 0.3327, 0.5489], ["C", 0.1667, 0.5, 0.5344], ["C", 0.3333, 0.8333, 0.5344], ["C", 0.1667, 1.0, 0.5344], ["C", 0.3333, 0.3333, 0.5344], ["C", 0.5, 0.6667, 0.5344], ["C", 0.5, 0.1667, 0.5344], ["C", 0.6667, 0.5, 0.5344], ["C", 0.8333, 0.8333, 0.5344], ["C", 0.6667, 1.0, 0.5344], ["C", 0.8333, 0.3333, 0.5344], ["C", 0.0, 0.6667, 0.5344], ["C", 0.0, 0.1667, 0.5344], ["Si", 0.1667, 0.5, 0.4927], ["Si", 0.3333, 0.8333, 0.4927], ["Si", 0.1667, 1.0, 0.4927], ["Si", 0.3333, 0.3333, 0.4927], ["Si", 0.5, 0.6667, 0.4927], ["Si", 0.5, 0.1667, 0.4927], ["Si", 0.6667, 0.5, 0.4927], ["Si", 0.8333, 0.8333, 0.4927], ["Si", 0.6667, 1.0, 0.4927], ["Si", 0.8333, 0.3333, 0.4927], ["Si", 0.0, 0.6667, 0.4927], ["Si", 0.0, 0.1667, 0.4927], ["C", 0.1667, 0.6667, 0.4788], ["C", 0.3333, 0.0, 0.4788], ["C", 0.1667, 0.1667, 0.4788], ["C", 0.3333, 0.5, 0.4788], ["C", 0.5, 0.8333, 0.4788], ["C", 0.5, 0.3333, 0.4788], ["C", 0.6667, 0.6667, 0.4788], ["C", 0.8333, 0.0, 0.4788], ["C", 0.6667, 0.1667, 0.4788], ["C", 0.8333, 0.5, 0.4788], ["C", 0.0, 0.8333, 0.4788], ["C", 0.0, 0.3333, 0.4788], ["Si", 0.1667, 0.6667, 0.4372], ["Si", 0.3333, 0.0, 0.4372], ["Si", 0.1667, 0.1667, 0.4372], ["Si", 0.3333, 0.5, 0.4372], ["Si", 0.5, 0.8333, 0.4372], ["Si", 0.5, 0.3333, 0.4372], ["Si", 0.6667, 0.6667, 0.4372], ["Si", 0.8333, 0.0, 0.4372], ["Si", 0.6667, 0.1667, 0.4372], ["Si", 0.8333, 0.5, 0.4372], ["Si", 0.0, 0.8333, 0.4372], ["Si", 0.0, 0.3333, 0.4372], ["C", 1.0, 0.5, 0.4235], ["C", 0.1667, 0.8333, 0.4235], ["C", 0.0, 0.0, 0.4235], ["C", 0.1667, 0.3333, 0.4235], ["C", 0.3333, 0.6667, 0.4235], ["C", 0.3333, 0.1667, 0.4235], ["C", 0.5, 0.5, 0.4235], ["C", 0.6667, 0.8333, 0.4235], ["C", 0.5, 1.0, 0.4235], ["C", 0.6667, 0.3333, 0.4235], ["C", 0.8333, 0.6667, 0.4235], ["C", 0.8333, 0.1667, 0.4235], ["Si", 1.0, 0.5, 0.3818], ["Si", 0.1667, 0.8333, 0.3818], ["Si", 0.0, 0.0, 0.3818], ["Si", 0.1667, 0.3333, 0.3818], ["Si", 0.3333, 0.6667, 0.3818], ["Si", 0.3333, 0.1667, 0.3818], ["Si", 0.5, 0.5, 0.3818], ["Si", 0.6667, 0.8333, 0.3818], ["Si", 0.5, 1.0, 0.3818], ["Si", 0.6667, 0.3333, 0.3818], ["Si", 0.8333, 0.6667, 0.3818], ["Si", 0.8333, 0.1667, 0.3818], ["C", 0.1667, 0.6667, 0.3679], ["C", 0.3333, 0.0, 0.3679], ["C", 0.1667, 0.1667, 0.3679], ["C", 0.3333, 0.5, 0.3679], ["C", 0.5, 0.8333, 0.3679], ["C", 0.5, 0.3333, 0.3679], ["C", 0.6667, 0.6667, 0.3679], ["C", 0.8333, 0.0, 0.3679], ["C", 0.6667, 0.1667, 0.3679], ["C", 0.8333, 0.5, 0.3679], ["C", 0.0, 0.8333, 0.3679], ["C", 0.0, 0.3333, 0.3679], ["H", 0.1667, 0.6667, 0.3443], ["H", 0.3333, 0.0, 0.3443], ["H", 0.1667, 0.1667, 0.3443], ["H", 0.3333, 0.5, 0.3443], ["H", 0.5, 0.8333, 0.3443], ["H", 0.5, 0.3333, 0.3443], ["H", 0.6667, 0.6667, 0.3443], ["H", 0.8333, 0.0, 0.3443], ["H", 0.6667, 0.1667, 0.3443], ["H", 0.8333, 0.5, 0.3443], ["H", 0.0, 0.8333, 0.3443], ["H", 0.0, 0.3333, 0.3443], ["Si", 0.0032, 0.5024, 0.0003], ["Si", 0.1696, 0.8416, 0.0018], ["Si", 0.9994, 0.0036, 0.9973], ["Si", 0.1687, 0.336, 0.9981], ["Si", 0.3343, 0.6659, 0.9993], ["Si", 0.3348, 0.1735, 0.9989], ["Si", 0.5035, 0.5057, 0.0002], ["Si", 0.6681, 0.8372, 0.999], ["Si", 0.4988, 0.0028, 0.9997], ["Si", 0.6698, 0.3393, 0.9982], ["Si", 0.8414, 0.6735, 0.0003], ["Si", 0.8349, 0.1676, 0.9984], ["C", 0.1689, 0.6705, 0.0133], ["C", 0.3362, 0.0067, 0.0142], ["C", 0.1664, 0.1689, 0.0128], ["C", 0.3349, 0.5016, 0.0138], ["C", 0.5, 0.8353, 0.0132], ["C", 0.5036, 0.338, 0.0131], ["C", 0.6714, 0.6718, 0.0133], ["C", 0.8336, 0.0026, 0.0131], ["C", 0.6681, 0.1704, 0.0122], ["C", 0.836, 0.5028, 0.0136], ["C", 0.0027, 0.8398, 0.0142], ["C", 0.0008, 0.3346, 0.013], ["Si", 0.167, 0.667, 0.0553], ["Si", 0.3339, 0.0016, 0.0555], ["Si", 0.1663, 0.1668, 0.0545], ["Si", 0.3334, 0.4999, 0.0552], ["Si", 0.5001, 0.8336, 0.055], ["Si", 0.5007, 0.334, 0.0549], ["Si", 0.6676, 0.6678, 0.0551], ["Si", 0.8337, 0.0006, 0.0548], ["Si", 0.6671, 0.1676, 0.0546], ["Si", 0.8334, 0.5001, 0.0552], ["Si", 0.0002, 0.8349, 0.0554], ["Si", 0.0, 0.333, 0.0549], ["C", 0.1667, 0.5, 0.0692], ["C", 0.3333, 0.8333, 0.0692], ["C", 0.1667, 1.0, 0.0692], ["C", 0.3333, 0.3333, 0.0692], ["C", 0.5, 0.6667, 0.0692], ["C", 0.5, 0.1667, 0.0692], ["C", 0.6667, 0.5, 0.0692], ["C", 0.8333, 0.8333, 0.0692], ["C", 0.6667, 1.0, 0.0692], ["C", 0.8333, 0.3333, 0.0692], ["C", 0.0, 0.6667, 0.0692], ["C", 0.0, 0.1667, 0.0692], ["Si", 0.1667, 0.5, 0.1109], ["Si", 0.3333, 0.8333, 0.1109], ["Si", 0.1667, 1.0, 0.1109], ["Si", 0.3333, 0.3333, 0.1109], ["Si", 0.5, 0.6667, 0.1109], ["Si", 0.5, 0.1667, 0.1109], ["Si", 0.6667, 0.5, 0.1109], ["Si", 0.8333, 0.8333, 0.1109], ["Si", 0.6667, 1.0, 0.1109], ["Si", 0.8333, 0.3333, 0.1109], ["Si", 0.0, 0.6667, 0.1109], ["Si", 0.0, 0.1667, 0.1109], ["C", 0.1667, 0.6667, 0.1248], ["C", 0.3333, 0.0, 0.1248], ["C", 0.1667, 0.1667, 0.1248], ["C", 0.3333, 0.5, 0.1248], ["C", 0.5, 0.8333, 0.1248], ["C", 0.5, 0.3333, 0.1248], ["C", 0.6667, 0.6667, 0.1248], ["C", 0.8333, 0.0, 0.1248], ["C", 0.6667, 0.1667, 0.1248], ["C", 0.8333, 0.5, 0.1248], ["C", 0.0, 0.8333, 0.1248], ["C", 0.0, 0.3333, 0.1248], ["Si", 0.1667, 0.6667, 0.1664], ["Si", 0.3333, 0.0, 0.1664], ["Si", 0.1667, 0.1667, 0.1664], ["Si", 0.3333, 0.5, 0.1664], ["Si", 0.5, 0.8333, 0.1664], ["Si", 0.5, 0.3333, 0.1664], ["Si", 0.6667, 0.6667, 0.1664], ["Si", 0.8333, 0.0, 0.1664], ["Si", 0.6667, 0.1667, 0.1664], ["Si", 0.8333, 0.5, 0.1664], ["Si", 0.0, 0.8333, 0.1664], ["Si", 0.0, 0.3333, 0.1664], ["C", 1.0, 0.5, 0.1801], ["C", 0.1667, 0.8333, 0.1801], ["C", 0.0, 0.0, 0.1801], ["C", 0.1667, 0.3333, 0.1801], ["C", 0.3333, 0.6667, 0.1801], ["C", 0.3333, 0.1667, 0.1801], ["C", 0.5, 0.5, 0.1801], ["C", 0.6667, 0.8333, 0.1801], ["C", 0.5, 1.0, 0.1801], ["C", 0.6667, 0.3333, 0.1801], ["C", 0.8333, 0.6667, 0.1801], ["C", 0.8333, 0.1667, 0.1801], ["Si", 1.0, 0.5, 0.2218], ["Si", 0.1667, 0.8333, 0.2218], ["Si", 0.0, 0.0, 0.2218], ["Si", 0.1667, 0.3333, 0.2218], ["Si", 0.3333, 0.6667, 0.2218], ["Si", 0.3333, 0.1667, 0.2218], ["Si", 0.5, 0.5, 0.2218], ["Si", 0.6667, 0.8333, 0.2218], ["Si", 0.5, 1.0, 0.2218], ["Si", 0.6667, 0.3333, 0.2218], ["Si", 0.8333, 0.6667, 0.2218], ["Si", 0.8333, 0.1667, 0.2218], ["C", 0.1667, 0.6667, 0.2357], ["C", 0.3333, 0.0, 0.2357], ["C", 0.1667, 0.1667, 0.2357], ["C", 0.3333, 0.5, 0.2357], ["C", 0.5, 0.8333, 0.2357], ["C", 0.5, 0.3333, 0.2357], ["C", 0.6667, 0.6667, 0.2357], ["C", 0.8333, 0.0, 0.2357], ["C", 0.6667, 0.1667, 0.2357], ["C", 0.8333, 0.5, 0.2357], ["C", 0.0, 0.8333, 0.2357], ["C", 0.0, 0.3333, 0.2357], ["H", 0.1667, 0.6667, 0.2593], ["H", 0.3333, 0.0, 0.2593], ["H", 0.1667, 0.1667, 0.2593], ["H", 0.3333, 0.5, 0.2593], ["H", 0.5, 0.8333, 0.2593], ["H", 0.5, 0.3333, 0.2593], ["H", 0.6667, 0.6667, 0.2593], ["H", 0.8333, 0.0, 0.2593], ["H", 0.6667, 0.1667, 0.2593], ["H", 0.8333, 0.5, 0.2593], ["H", 0.0, 0.8333, 0.2593], ["H", 0.0, 0.3333, 0.2593], ["O", 0.0563, 0.1571, 0.7716], ["O", 0.5841, 0.7891, 0.7845], ["In", 0.0526, 0.0204, 0.7383], ["O", 0.6922, 0.8261, 0.8446], ["In", 0.8462, 0.3372, 0.9372], ["O", 0.8716, 0.3806, 0.6961], ["O", 0.4139, 0.9128, 0.754], ["Hf", 0.4471, 0.5588, 0.8034], ["O", 0.6055, 0.3059, 0.8664], ["O", 0.0149, 0.462, 0.7813], ["In", 0.2566, 0.9495, 0.8565], ["O", 0.6033, 0.2224, 0.7528], ["O", 0.6423, 0.9863, 0.9104], ["O", 0.1595, 0.3375, 0.6416], ["In", 0.3215, 0.7171, 0.8747], ["O", 0.788, 0.5008, 0.7523], ["O", 0.9452, 0.6512, 0.7001], ["O", 0.1692, 0.4492, 0.7144], ["O", 0.862, 0.6805, 0.9643], ["Hf", 0.5625, 0.3924, 0.7661], ["In", 0.1746, 0.5132, 0.6691], ["O", 0.3854, 0.3546, 0.7947], ["O", 0.8785, 0.5434, 0.9143], ["O", 0.5283, 0.4678, 0.9075], ["In", 0.525, 0.812, 0.7389], ["O", 0.36, 0.6523, 0.8299], ["In", 0.0977, 0.3498, 0.7569], ["O", 0.3889, 0.0962, 0.8958], ["O", 0.7935, 0.6496, 0.8562], ["In", 0.7031, 0.1916, 0.7139], ["O", 0.1734, 0.8563, 0.9656], ["In", 0.2177, 0.8296, 0.7794], ["O", 0.8279, 0.1555, 0.6422], ["O", 0.6355, 0.9735, 0.7024], ["In", 0.3935, 0.2924, 0.8783], ["O", 0.5737, 0.5757, 0.7447], ["In", 0.4843, 0.8279, 0.9375], ["O", 0.2389, 0.3416, 0.896], ["O", 0.8679, 0.2749, 0.7474], ["In", 0.5918, 0.6517, 0.8785], ["O", 0.3299, 0.1739, 0.64], ["O", 0.8509, 0.2771, 0.894], ["O", 0.6626, 0.8408, 0.9628], ["In", 0.169, 0.1709, 0.8096], ["O", 0.1029, 0.3193, 0.8308], ["Hf", 0.6703, 0.4547, 0.8349], ["O", 0.16, 0.8398, 0.64], ["O", 0.3186, 0.526, 0.7647], ["In", 0.7828, 0.6723, 0.7256], ["O", 0.8347, 0.1652, 0.9618], ["In", 0.3374, 0.4629, 0.9343], ["In", 0.6954, 0.5534, 0.9368], ["In", 0.1136, 0.5269, 0.8225], ["O", 0.4586, 0.9401, 0.8559], ["O", 0.1783, 0.77, 0.8233], ["O", 0.5061, 0.1635, 0.6952], ["In", 0.1357, 0.8225, 0.6842], ["O", 0.4322, 0.6619, 0.9044], ["O", 0.9956, 0.0066, 0.6415], ["Hf", 0.3792, 0.4736, 0.7224], ["O", 0.2591, 0.7269, 0.689], ["O", 0.6543, 0.8361, 0.6408], ["In", 0.5737, 0.9092, 0.8215], ["O", 0.659, 0.3353, 0.6395], ["O", 0.2715, 0.1405, 0.8447], ["O", 0.5126, 0.5165, 0.9641], ["O", 0.3419, 0.3493, 0.6857], ["O", 0.6827, 0.3547, 0.9613], ["In", 0.0634, 0.689, 0.9374], ["O", 0.7276, 0.1119, 0.808], ["In", 0.3822, 0.0866, 0.7354], ["O", 0.0575, 0.8282, 0.8779], ["In", 0.8254, 0.006, 0.6727], ["O", 0.6559, 0.5828, 0.7995], ["O", 0.6492, 0.4904, 0.6897], ["O", 0.3344, 0.6559, 0.9632], ["O", 0.343, 0.6577, 0.6391], ["O", 0.1115, 0.5412, 0.87], ["Hf", 0.9028, 0.8835, 0.8674], ["O", 0.8217, 0.6609, 0.6396], ["Hf", 0.4947, 0.3064, 0.6691], ["O", 0.1076, 0.7067, 0.7453], ["Hf", 0.7825, 0.2897, 0.7881], ["O", 0.4943, 0.9987, 0.64], ["O", 0.3407, 0.1809, 0.9632], ["In", 0.6153, 0.1305, 0.8842], ["O", 0.4907, 0.4848, 0.8464], ["In", 0.8326, 0.9864, 0.9319], ["O", 0.4792, 0.6706, 0.6996], ["O", 0.7933, 0.8149, 0.6932], ["Hf", 0.9626, 0.5129, 0.7341], ["In", 0.8375, 0.5013, 0.6649], ["O", 0.9746, 0.9526, 0.8248], ["O", 0.5038, 0.4867, 0.6388], ["In", 0.7987, 0.8138, 0.7987], ["In", 0.6425, 0.6606, 0.6654], ["O", 0.9518, 0.0633, 0.8893], ["O", 0.4859, 0.9969, 0.9633], ["O", 0.0012, 0.1219, 0.7023], ["O", 0.0088, 0.5042, 0.9636], ["In", 0.9464, 0.5924, 0.8704], ["O", 0.3939, 0.2983, 0.7382], ["O", 0.1937, 0.0172, 0.7041], ["O", 0.0102, 0.5093, 0.6403], ["O", 0.2187, 0.0211, 0.769], ["In", 0.3296, 0.0201, 0.9378], ["In", 0.1564, 0.166, 0.6695], ["O", 0.6166, 0.3133, 0.8023], ["O", 0.1707, 0.3434, 0.9627], ["O", 0.9871, 0.9983, 0.9618], ["O", 0.7727, 0.7815, 0.906], ["In", 0.042, 0.2845, 0.8759], ["In", 0.4613, 0.8403, 0.6689], ["O", 0.8793, 0.8384, 0.7565], ["O", 0.871, 0.4596, 0.8296], ["O", 0.268, 0.8025, 0.9142]]}, "structure_after_r2scan": {"lattice_angstrom": [[9.228, 5.328, 0.0], [-9.228, 5.328, 0.0], [0.0, 0.0, 45.4]], "sites_fractional": [["Si", 0.0026, 0.5003, 0.6036], ["Si", 0.1646, 0.8326, 0.6043], ["Si", 0.9964, 0.9971, 0.6046], ["Si", 0.1631, 0.3321, 0.6047], ["Si", 0.3332, 0.6634, 0.603], ["Si", 0.3293, 0.163, 0.6031], ["Si", 0.4966, 0.4941, 0.6029], ["Si", 0.662, 0.8327, 0.6034], ["Si", 0.4966, 0.999, 0.6042], ["Si", 0.664, 0.3295, 0.6027], ["Si", 0.8309, 0.6657, 0.6035], ["Si", 0.8296, 0.1621, 0.6065], ["C", 0.1672, 0.6664, 0.59], ["C", 0.3306, 0.9985, 0.5898], ["C", 0.163, 0.165, 0.5907], ["C", 0.3305, 0.4958, 0.5898], ["C", 0.4974, 0.8323, 0.5898], ["C", 0.4974, 0.3291, 0.5892], ["C", 0.6633, 0.6653, 0.5903], ["C", 0.8306, 0.9976, 0.5907], ["C", 0.6658, 0.1643, 0.5905], ["C", 0.8331, 0.4987, 0.5905], ["C", 0.9975, 0.832, 0.5902], ["C", 0.9966, 0.3305, 0.591], ["Si", 0.1669, 0.6668, 0.5483], ["Si", 0.3329, 0.9997, 0.5483], ["Si", 0.1657, 0.1664, 0.5486], ["Si", 0.3324, 0.4988, 0.5482], ["Si", 0.4995, 0.8333, 0.5482], ["Si", 0.4993, 0.3321, 0.5479], ["Si", 0.6662, 0.6668, 0.5483], ["Si", 0.8328, 0.9997, 0.5487], ["Si", 0.6668, 0.1661, 0.5486], ["Si", 0.8337, 0.4997, 0.5484], ["Si", 0.9996, 0.8333, 0.5485], ["Si", 0.999, 0.3324, 0.5488], ["C", 0.1667, 0.5, 0.5344], ["C", 0.3333, 0.8333, 0.5344], ["C", 0.1667, 1.0, 0.5344], ["C", 0.3333, 0.3333, 0.5344], ["C", 0.5, 0.6667, 0.5344], ["C", 0.5, 0.1667, 0.5344], ["C", 0.6667, 0.5, 0.5344], ["C", 0.8333, 0.8333, 0.5344], ["C", 0.6667, 1.0, 0.5344], ["C", 0.8333, 0.3333, 0.5344], ["C", 0.0, 0.6667, 0.5344], ["C", 0.0, 0.1667, 0.5344], ["Si", 0.1667, 0.5, 0.4927], ["Si", 0.3333, 0.8333, 0.4927], ["Si", 0.1667, 1.0, 0.4927], ["Si", 0.3333, 0.3333, 0.4927], ["Si", 0.5, 0.6667, 0.4927], ["Si", 0.5, 0.1667, 0.4927], ["Si", 0.6667, 0.5, 0.4927], ["Si", 0.8333, 0.8333, 0.4927], ["Si", 0.6667, 1.0, 0.4927], ["Si", 0.8333, 0.3333, 0.4927], ["Si", 0.0, 0.6667, 0.4927], ["Si", 0.0, 0.1667, 0.4927], ["C", 0.1667, 0.6667, 0.4788], ["C", 0.3333, 0.0, 0.4788], ["C", 0.1667, 0.1667, 0.4788], ["C", 0.3333, 0.5, 0.4788], ["C", 0.5, 0.8333, 0.4788], ["C", 0.5, 0.3333, 0.4788], ["C", 0.6667, 0.6667, 0.4788], ["C", 0.8333, 0.0, 0.4788], ["C", 0.6667, 0.1667, 0.4788], ["C", 0.8333, 0.5, 0.4788], ["C", 0.0, 0.8333, 0.4788], ["C", 0.0, 0.3333, 0.4788], ["Si", 0.1667, 0.6667, 0.4372], ["Si", 0.3333, 0.0, 0.4372], ["Si", 0.1667, 0.1667, 0.4372], ["Si", 0.3333, 0.5, 0.4372], ["Si", 0.5, 0.8333, 0.4372], ["Si", 0.5, 0.3333, 0.4372], ["Si", 0.6667, 0.6667, 0.4372], ["Si", 0.8333, 0.0, 0.4372], ["Si", 0.6667, 0.1667, 0.4372], ["Si", 0.8333, 0.5, 0.4372], ["Si", 0.0, 0.8333, 0.4372], ["Si", 0.0, 0.3333, 0.4372], ["C", 1.0, 0.5, 0.4235], ["C", 0.1667, 0.8333, 0.4235], ["C", 0.0, 0.0, 0.4235], ["C", 0.1667, 0.3333, 0.4235], ["C", 0.3333, 0.6667, 0.4235], ["C", 0.3333, 0.1667, 0.4235], ["C", 0.5, 0.5, 0.4235], ["C", 0.6667, 0.8333, 0.4235], ["C", 0.5, 1.0, 0.4235], ["C", 0.6667, 0.3333, 0.4235], ["C", 0.8333, 0.6667, 0.4235], ["C", 0.8333, 0.1667, 0.4235], ["Si", 1.0, 0.5, 0.3818], ["Si", 0.1667, 0.8333, 0.3818], ["Si", 0.0, 0.0, 0.3818], ["Si", 0.1667, 0.3333, 0.3818], ["Si", 0.3333, 0.6667, 0.3818], ["Si", 0.3333, 0.1667, 0.3818], ["Si", 0.5, 0.5, 0.3818], ["Si", 0.6667, 0.8333, 0.3818], ["Si", 0.5, 1.0, 0.3818], ["Si", 0.6667, 0.3333, 0.3818], ["Si", 0.8333, 0.6667, 0.3818], ["Si", 0.8333, 0.1667, 0.3818], ["C", 0.1667, 0.6667, 0.3679], ["C", 0.3333, 0.0, 0.3679], ["C", 0.1667, 0.1667, 0.3679], ["C", 0.3333, 0.5, 0.3679], ["C", 0.5, 0.8333, 0.3679], ["C", 0.5, 0.3333, 0.3679], ["C", 0.6667, 0.6667, 0.3679], ["C", 0.8333, 0.0, 0.3679], ["C", 0.6667, 0.1667, 0.3679], ["C", 0.8333, 0.5, 0.3679], ["C", 0.0, 0.8333, 0.3679], ["C", 0.0, 0.3333, 0.3679], ["H", 0.1667, 0.6667, 0.3443], ["H", 0.3333, 0.0, 0.3443], ["H", 0.1667, 0.1667, 0.3443], ["H", 0.3333, 0.5, 0.3443], ["H", 0.5, 0.8333, 0.3443], ["H", 0.5, 0.3333, 0.3443], ["H", 0.6667, 0.6667, 0.3443], ["H", 0.8333, 0.0, 0.3443], ["H", 0.6667, 0.1667, 0.3443], ["H", 0.8333, 0.5, 0.3443], ["H", 0.0, 0.8333, 0.3443], ["H", 0.0, 0.3333, 0.3443], ["Si", 0.0027, 0.4996, 0.0009], ["Si", 0.1695, 0.8396, 0.0021], ["Si", 0.9998, 0.0014, 0.9976], ["Si", 0.1681, 0.334, 0.9984], ["Si", 0.3337, 0.664, 0.9996], ["Si", 0.3349, 0.1722, 0.9992], ["Si", 0.5036, 0.5037, 0.0007], ["Si", 0.6681, 0.8349, 0.9994], ["Si", 0.4988, 0.0003, 0.9999], ["Si", 0.6697, 0.3358, 0.9989], ["Si", 0.8411, 0.6711, 0.0006], ["Si", 0.8348, 0.1647, 0.999], ["C", 0.1685, 0.6689, 0.0134], ["C", 0.3364, 0.0052, 0.0141], ["C", 0.1666, 0.1673, 0.0128], ["C", 0.3346, 0.4997, 0.0138], ["C", 0.5, 0.8334, 0.0132], ["C", 0.5037, 0.3363, 0.0132], ["C", 0.6714, 0.6698, 0.0134], ["C", 0.834, 0.0002, 0.0133], ["C", 0.668, 0.1676, 0.0123], ["C", 0.8357, 0.5007, 0.0138], ["C", 0.0027, 0.8377, 0.0142], ["C", 0.0006, 0.3322, 0.0133], ["Si", 0.1669, 0.6668, 0.0554], ["Si", 0.3339, 0.0013, 0.0555], ["Si", 0.1662, 0.1665, 0.0547], ["Si", 0.3333, 0.4995, 0.0553], ["Si", 0.5, 0.8332, 0.0551], ["Si", 0.5006, 0.3336, 0.0551], ["Si", 0.6677, 0.6674, 0.0552], ["Si", 0.8337, 0.0002, 0.055], ["Si", 0.6669, 0.1669, 0.0548], ["Si", 0.8333, 0.4997, 0.0554], ["Si", 0.0002, 0.8345, 0.0555], ["Si", 0.9999, 0.3325, 0.0551], ["C", 0.1667, 0.5, 0.0692], ["C", 0.3333, 0.8333, 0.0692], ["C", 0.1667, 1.0, 0.0692], ["C", 0.3333, 0.3333, 0.0692], ["C", 0.5, 0.6667, 0.0692], ["C", 0.5, 0.1667, 0.0692], ["C", 0.6667, 0.5, 0.0692], ["C", 0.8333, 0.8333, 0.0692], ["C", 0.6667, 1.0, 0.0692], ["C", 0.8333, 0.3333, 0.0692], ["C", 0.0, 0.6667, 0.0692], ["C", 0.0, 0.1667, 0.0692], ["Si", 0.1667, 0.5, 0.1109], ["Si", 0.3333, 0.8333, 0.1109], ["Si", 0.1667, 1.0, 0.1109], ["Si", 0.3333, 0.3333, 0.1109], ["Si", 0.5, 0.6667, 0.1109], ["Si", 0.5, 0.1667, 0.1109], ["Si", 0.6667, 0.5, 0.1109], ["Si", 0.8333, 0.8333, 0.1109], ["Si", 0.6667, 1.0, 0.1109], ["Si", 0.8333, 0.3333, 0.1109], ["Si", 0.0, 0.6667, 0.1109], ["Si", 0.0, 0.1667, 0.1109], ["C", 0.1667, 0.6667, 0.1248], ["C", 0.3333, 0.0, 0.1248], ["C", 0.1667, 0.1667, 0.1248], ["C", 0.3333, 0.5, 0.1248], ["C", 0.5, 0.8333, 0.1248], ["C", 0.5, 0.3333, 0.1248], ["C", 0.6667, 0.6667, 0.1248], ["C", 0.8333, 0.0, 0.1248], ["C", 0.6667, 0.1667, 0.1248], ["C", 0.8333, 0.5, 0.1248], ["C", 0.0, 0.8333, 0.1248], ["C", 0.0, 0.3333, 0.1248], ["Si", 0.1667, 0.6667, 0.1664], ["Si", 0.3333, 0.0, 0.1664], ["Si", 0.1667, 0.1667, 0.1664], ["Si", 0.3333, 0.5, 0.1664], ["Si", 0.5, 0.8333, 0.1664], ["Si", 0.5, 0.3333, 0.1664], ["Si", 0.6667, 0.6667, 0.1664], ["Si", 0.8333, 0.0, 0.1664], ["Si", 0.6667, 0.1667, 0.1664], ["Si", 0.8333, 0.5, 0.1664], ["Si", 0.0, 0.8333, 0.1664], ["Si", 0.0, 0.3333, 0.1664], ["C", 1.0, 0.5, 0.1801], ["C", 0.1667, 0.8333, 0.1801], ["C", 0.0, 0.0, 0.1801], ["C", 0.1667, 0.3333, 0.1801], ["C", 0.3333, 0.6667, 0.1801], ["C", 0.3333, 0.1667, 0.1801], ["C", 0.5, 0.5, 0.1801], ["C", 0.6667, 0.8333, 0.1801], ["C", 0.5, 1.0, 0.1801], ["C", 0.6667, 0.3333, 0.1801], ["C", 0.8333, 0.6667, 0.1801], ["C", 0.8333, 0.1667, 0.1801], ["Si", 1.0, 0.5, 0.2218], ["Si", 0.1667, 0.8333, 0.2218], ["Si", 0.0, 0.0, 0.2218], ["Si", 0.1667, 0.3333, 0.2218], ["Si", 0.3333, 0.6667, 0.2218], ["Si", 0.3333, 0.1667, 0.2218], ["Si", 0.5, 0.5, 0.2218], ["Si", 0.6667, 0.8333, 0.2218], ["Si", 0.5, 1.0, 0.2218], ["Si", 0.6667, 0.3333, 0.2218], ["Si", 0.8333, 0.6667, 0.2218], ["Si", 0.8333, 0.1667, 0.2218], ["C", 0.1667, 0.6667, 0.2357], ["C", 0.3333, 0.0, 0.2357], ["C", 0.1667, 0.1667, 0.2357], ["C", 0.3333, 0.5, 0.2357], ["C", 0.5, 0.8333, 0.2357], ["C", 0.5, 0.3333, 0.2357], ["C", 0.6667, 0.6667, 0.2357], ["C", 0.8333, 0.0, 0.2357], ["C", 0.6667, 0.1667, 0.2357], ["C", 0.8333, 0.5, 0.2357], ["C", 0.0, 0.8333, 0.2357], ["C", 0.0, 0.3333, 0.2357], ["H", 0.1667, 0.6667, 0.2593], ["H", 0.3333, 0.0, 0.2593], ["H", 0.1667, 0.1667, 0.2593], ["H", 0.3333, 0.5, 0.2593], ["H", 0.5, 0.8333, 0.2593], ["H", 0.5, 0.3333, 0.2593], ["H", 0.6667, 0.6667, 0.2593], ["H", 0.8333, 0.0, 0.2593], ["H", 0.6667, 0.1667, 0.2593], ["H", 0.8333, 0.5, 0.2593], ["H", 0.0, 0.8333, 0.2593], ["H", 0.0, 0.3333, 0.2593], ["O", 0.0496, 0.142, 0.7713], ["O", 0.5712, 0.7664, 0.7832], ["In", 0.0435, 0.0072, 0.7373], ["O", 0.6867, 0.8116, 0.844], ["In", 0.8491, 0.3294, 0.938], ["O", 0.8669, 0.3727, 0.694], ["O", 0.4053, 0.901, 0.7542], ["Hf", 0.4436, 0.5379, 0.8041], ["O", 0.6013, 0.2881, 0.8644], ["O", 0.9865, 0.4169, 0.7836], ["In", 0.2587, 0.9395, 0.8589], ["O", 0.5989, 0.2015, 0.7516], ["O", 0.6407, 0.979, 0.911], ["O", 0.1598, 0.3346, 0.6415], ["In", 0.3205, 0.6999, 0.8758], ["O", 0.7819, 0.4862, 0.7502], ["O", 0.9485, 0.6441, 0.7012], ["O", 0.1665, 0.4402, 0.7145], ["O", 0.8615, 0.6759, 0.9644], ["Hf", 0.5633, 0.3768, 0.766], ["In", 0.1758, 0.5089, 0.6689], ["O", 0.3906, 0.3343, 0.7959], ["O", 0.8798, 0.5342, 0.9157], ["O", 0.5305, 0.4521, 0.908], ["In", 0.5123, 0.8004, 0.738], ["O", 0.3621, 0.6416, 0.8302], ["In", 0.0905, 0.3348, 0.7566], ["O", 0.3902, 0.0893, 0.8966], ["O", 0.7882, 0.6391, 0.8585], ["In", 0.6982, 0.1807, 0.7097], ["O", 0.1742, 0.8546, 0.9656], ["In", 0.2107, 0.8194, 0.7806], ["O", 0.8263, 0.1513, 0.6423], ["O", 0.6284, 0.9607, 0.7014], ["In", 0.3936, 0.2821, 0.8773], ["O", 0.5679, 0.5553, 0.7456], ["In", 0.484, 0.8205, 0.9383], ["O", 0.2395, 0.3286, 0.8966], ["O", 0.8634, 0.256, 0.7431], ["In", 0.5935, 0.6375, 0.8796], ["O", 0.3285, 0.1697, 0.6397], ["O", 0.8505, 0.266, 0.8946], ["O", 0.6629, 0.8369, 0.963], ["In", 0.1661, 0.1519, 0.8087], ["O", 0.111, 0.3119, 0.8312], ["Hf", 0.6807, 0.4477, 0.835], ["O", 0.1633, 0.8369, 0.6395], ["O", 0.3084, 0.4983, 0.7661], ["In", 0.7749, 0.6586, 0.7249], ["O", 0.8342, 0.1584, 0.9623], ["In", 0.3378, 0.4472, 0.935], ["In", 0.6927, 0.5356, 0.9386], ["In", 0.1013, 0.5098, 0.823], ["O", 0.4546, 0.9243, 0.8572], ["O", 0.1812, 0.7593, 0.8243], ["O", 0.4996, 0.1544, 0.6945], ["In", 0.133, 0.8142, 0.6828], ["O", 0.4343, 0.6502, 0.9054], ["O", 0.9941, 0.0009, 0.6412], ["Hf", 0.3749, 0.4585, 0.7233], ["O", 0.262, 0.7249, 0.6897], ["O", 0.6513, 0.832, 0.6409], ["In", 0.5506, 0.875, 0.8218], ["O", 0.6581, 0.3316, 0.6393], ["O", 0.2665, 0.1246, 0.8449], ["O", 0.513, 0.5133, 0.9644], ["O", 0.3398, 0.3383, 0.6865], ["O", 0.6825, 0.3464, 0.9618], ["In", 0.0633, 0.6824, 0.9392], ["O", 0.708, 0.0698, 0.8048], ["In", 0.3743, 0.0715, 0.7346], ["O", 0.0556, 0.8244, 0.8781], ["In", 0.8245, 0.9966, 0.6713], ["O", 0.6551, 0.5698, 0.7999], ["O", 0.6476, 0.4848, 0.6893], ["O", 0.331, 0.6529, 0.9634], ["O", 0.3425, 0.6548, 0.6392], ["O", 0.1123, 0.5275, 0.8711], ["Hf", 0.8981, 0.8757, 0.8669], ["O", 0.821, 0.6595, 0.6398], ["Hf", 0.4932, 0.2998, 0.6681], ["O", 0.1074, 0.67, 0.7498], ["Hf", 0.7642, 0.2437, 0.7834], ["O", 0.4948, 0.0007, 0.6397], ["O", 0.3425, 0.1825, 0.9633], ["In", 0.6153, 0.1202, 0.8845], ["O", 0.4909, 0.4724, 0.8469], ["In", 0.8333, 0.9787, 0.9325], ["O", 0.4741, 0.6561, 0.7014], ["O", 0.7899, 0.8061, 0.6931], ["Hf", 0.9555, 0.4959, 0.7331], ["In", 0.8377, 0.4995, 0.6638], ["O", 0.9684, 0.9403, 0.8239], ["O", 0.4996, 0.4807, 0.6389], ["In", 0.7893, 0.8052, 0.7978], ["In", 0.6382, 0.6543, 0.6648], ["O", 0.9505, 0.056, 0.889], ["O", 0.4856, 0.9928, 0.9633], ["O", 0.9985, 0.1118, 0.7014], ["O", 0.0087, 0.4982, 0.9642], ["In", 0.9533, 0.5934, 0.873], ["O", 0.3898, 0.2812, 0.7391], ["O", 0.188, 0.0033, 0.7046], ["O", 0.0128, 0.5095, 0.6404], ["O", 0.2103, 0.0069, 0.7691], ["In", 0.3308, 0.0192, 0.9389], ["In", 0.1548, 0.1623, 0.6683], ["O", 0.6386, 0.3103, 0.8015], ["O", 0.1676, 0.3393, 0.9628], ["O", 0.9897, 0.995, 0.962], ["O", 0.773, 0.7805, 0.9058], ["In", 0.0446, 0.2767, 0.8763], ["In", 0.4595, 0.8389, 0.6673], ["O", 0.8744, 0.8237, 0.7561], ["O", 0.8834, 0.4711, 0.8342], ["O", 0.263, 0.7912, 0.9133]]}, "definitions": "The barrier for holes is the channel's valence edge less the insulator's, and that for electrons is the insulator's conduction edge less the channel's. By our own rule, the glass's valence edge passes over one filled level for every 20 anions, which in oxides usually puts it 0.2 to 0.7 eV under the highest, and with nitrogen can put it further. Its conduction edge passes over up to as many empty levels that are spread over fewer than ten atoms.", "run_times": ["r²SCAN and HSE06 on the channel's crystal (8 atoms): 8 s on 16 vCPUs (Intel Xeon).", "melt, quench and vibrations of the glass with PET-MAD, 6 runs (117 atoms): 931 to 2,139 s each on 4 vCPUs (AMD EPYC, Intel Xeon).", "r²SCAN relaxation of the glass in the DFT code, 6 runs (117 atoms): 132 to 347 s each on 16 vCPUs (AMD EPYC, Intel Xeon).", "levels of the glass in the DFT code, once with HSE06 and twice with dielectric-dependent PBE0, 6 runs (117 atoms): 385 to 1,039 s each on 16 vCPUs (AMD EPYC, Intel Xeon).", "melt and quench of the insulator on the channel with PET-MAD, 10 runs (284 atoms): 746 to 1,629 s each on 16 vCPUs (AMD EPYC, Intel Xeon).", "r²SCAN relaxation of the stack in the DFT code, 10 runs (380 atoms): 308 to 1,079 s each on 16 vCPUs (AMD EPYC, Intel Xeon)."]}